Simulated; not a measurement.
{"formula": "TbAg2In", "space_group": "Fm-3m", "property": "relaxed structure and formation energy", "method": {"name": "r²SCAN", "program": "our DFT code", "known_error": "On compounds of trivalent lanthanides with 4f in the core in our tests, it missed measured volumes by 1.5% and five formation enthalpies by 0.1 eV per atom on average. Its competing phases and elements may have used one too. Put on one zero, their energies agreed within 0.13 meV per atom in nine of ten, but about one magnetic run in fifty ended in another state."}, "notes": ["A learned potential took the relaxation's first steps, and DFT finished it. No distortion of lower symmetry was looked for, except any that an order of spins or orbitals brings, so the crystal may be unstable against one.", "The hull is built from a list of measured and predicted phases of these elements, in the same method. Most of those were relaxed by a learned potential and then loosely by DFT, which in a few left the potential's cell as it was.", "The states at the Fermi level are averaged over about 0.1 eV.", "The formation energy is relative to hcp Tb (taken without spin, though weak 5d moments would lower it by about 20 meV per atom), fcc Ag and tetragonal In.", "Our list of phases has no other structure of this formula, so none was compared.", "Tb is calculated as trivalent, with its 4f electrons held in the core, so their moment and levels are left out. Its PAW file is pslibrary's, regenerated with an added f projector that was set by agreement with VASP.", "Holding 4f in the core leaves false steps in formation energy from one lanthanide to the next. The energy above the hull mostly cancels these steps. A frozen 4f shell overstates the lanthanides' contraction. In our r²SCAN tests against measured cells, insulators' volumes were typically 2% too large with Pr or Nd and 1 to 2% too small with Dy to Tm, against 0.5% too large with Y, La or Lu."], "structure": {"cell": {"a": 6.951}, "sites": [["Tb", "4a", 0, 0, 0], ["Ag", "8c", 0.25, 0.25, 0.25], ["In", "4b", 0.5, 0.5, 0.5]], "relaxed_in": "r²SCAN", "before_relaxation": {"source": "a measured one from the Crystallography Open Database", "space_group": "Fm-3m", "cell": {"a": 6.896}, "sites": [["Tb", "4a", 0, 0, 0], ["Ag", "8c", 0.25, 0.25, 0.25], ["In", "4b", 0.5, 0.5, 0.5]]}}, "values": {"formation_energy_eV_per_atom": -0.428, "energy_above_hull_meV_per_atom": 0, "band_gap_eV": 0.0, "states_at_fermi_level_per_eV_per_atom": 0.33, "unenhanced_sommerfeld_coefficient_mJ_per_K2_per_mol_of_atoms": 0.77, "density_g_per_cm3": 9.68, "volume_Å3_per_atom": 20.99, "magnetic_order_without_4f_moments": "none", "dimensions_of_bonding": 3, "is_polar": false, "nearest_neighbours_Å": {"Ag–In": 3.01, "Tb–Ag": 3.01}, "neighbours": {"Tb": "8 Ag at 3.01 Å and 6 In at 3.48 Å", "Ag": "4 Tb at 3.01 Å, 4 In at 3.01 Å and 6 Ag at 3.48 Å", "In": "8 Ag at 3.01 Å and 6 Tb at 3.48 Å"}, "lowest_mixture_of_other_formulas": [{"formula": "TbAg4In", "space_group": "F-43m", "share_of_atoms": 0.5, "formation_energy_eV_per_atom": -0.265, "structure_is_by_analogy": true}, {"formula": "TbAgIn", "space_group": "P-62m", "share_of_atoms": 0.5, "formation_energy_eV_per_atom": -0.519, "structure_is_by_analogy": true}], "energy_above_that_mixture_meV_per_atom": -37}, "measured": ["Measured at an unlisted temperature: a = 6.896 Å (André et al., Journal of Magnetism and Magnetic Materials, 1992; COD 1509653). The relaxed volume is 2.4% larger.", "Measured: volume 20.50 Å³/atom (diffraction).", "Measured: volume 20.84 Å³/atom (diffraction)."], "notes_on_the_results": {"notes": ["The relaxed crystal is itself among the listed phases, one from the Materials Project, and the Materials Project or the COD lists a sample in its space group.", "No lower state came from starting with parallel spins."]}, "run_times": {"relaxation_and_ground_state": ["Our DFT code, r²SCAN single point, 4 runs (4 atoms): from 4 s (7×7×7 k-mesh, light settings) to 7 s (5×5×5 k-mesh, spin-polarised) on 4 vCPUs (AMD EPYC), summing to 21 s.", "Our DFT code, r²SCAN relaxation, 2 runs (4 atoms): 7 s (432 k-points, 4 steps) and 11 s (14×14×14 k-mesh, 5 steps) on 4 vCPUs (AMD EPYC).", "Our DFT code, r²SCAN single point with band energies (4 atoms, 8×8×8 k-mesh, bands at 108 k-points): 7 s on 4 vCPUs (AMD EPYC).", "Together these used 3.1 vCPU-minutes."]}}